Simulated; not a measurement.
{"formula": "K3AgCo2Cl8", "space_group": "P-3m1", "property": "Bader charges", "method": {"name": "r²SCAN+U+rVV10 (U = 2.3 eV on Co), with Bader's analysis of the density", "program": "our DFT code", "known_error": "In our tests on over 100 crystals, our DFT code's and VASP's mean charges of an element differed by 0.01 e in the median, and by about 0.3 e at most, in perchlorates, where our DFT code's match a calculation with all the electrons."}, "notes": ["A Bader charge is not an oxidation state: in a salt it's usually smaller, and in an alloy it also counts how the atoms share the space.", "Our own script averages the atoms' charges, and gives any maximum of the density on a bond between two like atoms of a non-metal or metalloid to those atoms.", "The remaining notes are on the crystal's structure and ground state.", "In our tests on five chlorides and bromides, the gap in r²SCAN with a U was up to 1.5 eV too narrow.", "r²SCAN+U+rVV10 can choose the wrong magnetic order, or give one to a crystal that really has none."], "structure": {"cell": {"a": 7.08, "c": 8.81}, "sites": [["K", "1a", 0, 0, 0], ["K", "2d", "1/3", "2/3", 0.393], ["Ag", "1b", 0, 0, 0.5], ["Co", "2d", "1/3", "2/3", 0.8071], ["Cl", "2d", "1/3", "2/3", 0.0584], ["Cl", "6i", 0.1661, 0.8339, 0.6953]], "relaxed_in": "r²SCAN+U+rVV10 (U = 2.3 eV on Co)", "starting_structure": "a calculated one from the Alexandria database"}, "values": {"mean_charges_e": {"K": 0.89, "Ag": 0.65, "Co": 1.21, "Cl": -0.72}, "mean_basin_volumes_Å3": {"K": 23.3, "Ag": 18.2, "Co": 12.7, "Cl": 33.6}}, "ground_state": {"method": "r²SCAN+U+rVV10", "program": "our DFT code", "energy_above_hull_meV_per_atom": 59, "magnetic_order": "antiferromagnetic"}, "run_times": {"this_property": ["Our DFT code, r²SCAN+U+rVV10 single point with Bader charges (28 atoms, 72 k-points, spin-polarised): 1.8 min on 16 vCPUs (Intel Xeon)."]}}